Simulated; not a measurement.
{"formula": "KMgF3", "space_group": "Pm-3m", "property": "the electronic and static permittivities, Born charges and optical vibrations at Γ", "method": {"name": "the dielectric response, starting from the crystal as relaxed in B3LYP", "program": "our DFT code", "run_in": "B3LYP", "as_run": ["Our DFT code calculated the response to a field and the vibrations at Γ by perturbation theory in B3LYP, for the relaxed crystal."], "by_quantity": ["birefringence: B3LYP, of the electrons alone, at long wavelengths; in size", "refractive index: B3LYP, of the electrons alone, at long wavelengths"], "in_general": "Perturbation theory gives the electronic permittivity and, except in most magnets, the Born charges. Where it can't take the ground state's functional, another stands in. Harmonic vibrations give the ions' part. Against measurements, r²SCAN's electronic permittivity was typically 5% off (HSE06's 2%), at worst 31% high or 66% low, and the top frequency 3%. Across 120 crystals, r²SCAN's static permittivity was typically 4% off below 20, and 21% above. Our DFT code gives the electrons' response and force constants. A repeat uses VASP. Our own scripts take slopes where runs give only forces or Berry phases, impose symmetry and sum rules, find the modes, and apply Gonze and Lee's formulas."}, "notes": ["Our DFT code calculated the response to a field and the vibrations at Γ by perturbation theory in B3LYP, for the relaxed crystal."], "structure": {"cell": {"a": 4.022}, "sites": [["K", "1a", 0, 0, 0], ["Mg", "1b", 0.5, 0.5, 0.5], ["F", "3c", 0, 0.5, 0.5]], "relaxed_in": "B3LYP", "starting_structure": "a measured one from the Crystallography Open Database"}, "values": {"electronic_permittivity": 1.98, "static_permittivity": 6.8, "refractive_index": 1.406, "birefringence": 0, "lowest_optical_vibration_at_Γ_in_cm⁻¹": 147, "highest_vibration_at_Γ_without_the_longitudinal_shift_in_cm⁻¹": 432, "highest_vibration_at_Γ_with_the_longitudinal_shift_in_cm⁻¹": 535}, "notes_on_the_results": {"notes": ["Electronic permittivity ε∞, with the ions held: 1.98. Well below the gap and above the vibrations, the mean gives a refractive index of 1.406.", "Born charges in e, as means over directions: K +1.18, Mg +2.03, F −1.07 (principal values −1.28, −0.96 and −0.96).", "Static permittivity, with the ions free and the cell held: 6.78. Of the 4.81 that the ions add to the mean, 2.81 comes from the vibration at 147 cm⁻¹ (kinetic energy 67% K and 28% F), 1.39 from that at 293 cm⁻¹ (50% F and 49% Mg) and 0.61 from that at 432 cm⁻¹ (74% F and 26% Mg). The polar vibrations' mean frequency, weighted by what each adds and taken over inverse squares, is 179 cm⁻¹.", "Optical vibrations at Γ, without the longitudinal shift, in cm⁻¹: 147* (×3), 189 (×3), 293* (×3), 432* (×3). Those marked * are infrared-active. The lowest one's kinetic energy is 67% K and 28% F, and the highest one's 74% F and 26% Mg. With the field that a long polar wave brings, the highest frequency in any direction is 535 cm⁻¹, and that vibration's kinetic energy is 50% F and 48% Mg."]}, "run_times": {"this_calculation": ["Our DFT code, B3LYP DFPT Γ-point phonons with their ground state (5 atoms, 128 k-points): 41 s on 16 vCPUs (AMD EPYC).", "Our DFT code, B3LYP single point (5 atoms, 54 k-points): 2 s on 16 vCPUs (AMD EPYC).", "Our DFT code, B3LYP DFPT permittivity and Born charges with their ground state (5 atoms, 54 k-points): 7 s on 16 vCPUs (AMD EPYC).", "Together these used 13 vCPU-minutes."]}}